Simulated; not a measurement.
{"formula": "SrBi4S7", "space_group": "Cm", "property": "dielectric response", "method": {"name": "r²SCAN perturbation theory for the field, and r²SCAN+rVV10 finite displacements for the vibrations, at 0 K", "program": "dft", "known_error": "In our tests of r²SCAN on salts of Pb or Bi, without spin–orbit coupling, no electronic permittivity under 10 was compared with a measurement."}, "notes": ["r²SCAN can greatly overstate the polar distortion of a salt of Pb or Bi, and the frequencies and the static permittivity may then be well off.", "The indices and the reflectance, at normal incidence, hold well below the gap and above the vibrations, and the polarisability is by Clausius and Mossotti's relation. A single permittivity is a mean over directions, and the single index and the reflectance follow from the mean electronic permittivity. The principal indices are listed lowest first, and the birefringence is their spread.", "Tensors have x along a and y in the plane of a and b, and a Born tensor is that of the atom at its site's listed position, with a row for each direction of the field. An element's sites are numbered in the structure's order.", "The listed frequencies are harmonic, at Γ and transverse, with each degenerate set given once. Stability away from Γ wasn't calculated.", "The remaining notes are on the crystal's structure and ground state.", "Without spin–orbit coupling, the gap in r²SCAN+rVV10 of a compound of Pb, Bi or Po can be far wider than the real one, as it is in PbTe and Bi₂Te₃.", "With spin–orbit coupling a gap in r²SCAN+rVV10 is usually too narrow, so it needn't be nearer the real one than the gap without."], "caution": "Some of these results are doubtful; see the notes after them.", "values": {"static_permittivity": null, "electronic_permittivity": 9.86, "ionic_permittivity": null, "refractive_index": 3.14, "principal_refractive_indices": [2.9, 3.188, 3.318], "birefringence": 0.418, "reflectance_below_the_gap": 0.267, "electronic_polarisability_Å3_per_formula_unit": 56.5, "static_permittivity_tensor": null, "electronic_permittivity_tensor": [[9.3, 0, -0.88], [0, 11.0, 0], [-0.88, 0, 9.28]], "born_charges_e": [{"site": "Sr", "mean": 2.59, "tensor": [[3.67, 0, 0.26], [0, 2.13, 0], [0.37, 0, 1.97]]}, {"site": "Bi1", "mean": 5.15, "tensor": [[5.73, 0, -2.35], [0, 5.85, 0], [-1.48, 0, 3.87]]}, {"site": "Bi2", "mean": 4.98, "tensor": [[3.53, 0, 0.15], [0, 6.05, 0], [0.15, 0, 5.35]]}, {"site": "Bi3", "mean": 5.46, "tensor": [[5.75, 0, -0.15], [0, 6.97, 0], [0.24, 0, 3.66]]}, {"site": "Bi4", "mean": 4.75, "tensor": [[2.6, 0, -0.4], [0, 5.42, 0], [-1.47, 0, 6.24]]}, {"site": "S1", "mean": -3.52, "tensor": [[-3.83, 0, 0.05], [0, -3.35, 0], [-0.8, 0, -3.38]]}, {"site": "S2", "mean": -2.94, "tensor": [[-2.11, 0, 1.05], [0, -3.43, 0], [1.14, 0, -3.27]]}, {"site": "S3", "mean": -3.01, "tensor": [[-2.66, 0, 0.36], [0, -2.99, 0], [0.28, 0, -3.37]]}, {"site": "S4", "mean": -2.9, "tensor": [[-3.3, 0, 0.48], [0, -3.71, 0], [0.78, 0, -1.7]]}, {"site": "S5", "mean": -3.25, "tensor": [[-2.68, 0, 0.77], [0, -3.48, 0], [0.24, 0, -3.6]]}, {"site": "S6", "mean": -4.06, "tensor": [[-4.09, 0, -1.13], [0, -4.88, 0], [-0.76, 0, -3.21]]}, {"site": "S7", "mean": -3.25, "tensor": [[-2.61, 0, 0.92], [0, -4.58, 0], [1.3, 0, -2.56]]}], "infrared_active_frequencies_cm-1": [9, 31, 42, 44, 49, 59, 69, 71, 72, 92, 94, 108, 110, 145, 145, 156, 164, 179, 188, 189, 198, 212, 219, 224, 230, 235, 239, 243, 251, 269, 272, 281, 291], "permittivity_that_each_adds": null, "other_optical_frequencies_cm-1": [], "highest_polar_longitudinal_frequency_cm-1": 297}, "structure": {"cell": {"a": 13.95, "b": 4.025, "c": 11.572, "beta": 102.98}, "sites": [["Sr", "2a", 0, 0, 0], ["Bi", "2a", 0.1485, 0, 0.4674], ["Bi", "2a", 0.2497, 0, 0.8687], ["Bi", "2a", 0.4378, 0, 0.5933], ["Bi", "2a", 0.7695, 0, 0.198], ["S", "2a", 0.0708, 0, 0.6774], ["S", "2a", 0.1468, 0, 0.2313], ["S", "2a", 0.3769, 0, 0.0832], ["S", "2a", 0.5137, 0, 0.4023], ["S", "2a", 0.6483, 0, 0.9776], ["S", "2a", 0.808, 0, 0.4601], ["S", "2a", 0.8453, 0, 0.7809]], "relaxed_in": "r²SCAN+rVV10", "starting_structure": "a calculated one from the Alexandria database"}, "ground_state": {"method": "r²SCAN+rVV10", "program": "dft", "energy_above_hull_meV_per_atom": 36, "magnetic_order": "none"}, "notes_on_the_results": {"notes": ["The least direct gap is only 1.45 eV in r²SCAN+rVV10, whose gaps are usually too narrow, and spin–orbit coupling is left out, so the electronic permittivity and the figures that follow from it may be far off.", "The static permittivity is too unsure to count as a result. A polar vibration, at 9 cm⁻¹, is too near zero to tell whether the crystal would distort, since for such a vibration a real frequency under 20 cm⁻¹ can't be told from an imaginary one. As calculated, the static permittivity would be 397 along b, and from 31.1 to 54.3 in the plane of a and c, with a mean of 161. The polar vibrations' mean frequency, weighted by what each adds and taken over inverse squares, is only roughly 10 cm⁻¹.", "The lowest optical vibration's kinetic energy is 84% Bi and 10% S, and the highest one's 96% S.", "In this method a strain lowers the structure's energy, so it is mechanically unstable, and these values are for it undistorted."]}, "run_times": {"this_property": ["r²SCAN+rVV10 finite-difference Γ-point phonons with their ground state, 2 runs (12 atoms): 3.6 min (80 k-points) and 22 min (320 k-points) on 16 vCPUs.", "r²SCAN DFPT permittivity and Born charges with their ground state (12 atoms, 80 k-points, 240-point k-mesh for the density and further k-points of its own for the field's response): 4.9 min on 4 vCPUs (AMD EPYC 9R45).", "Together these used 7.2 vCPU-hours."]}}